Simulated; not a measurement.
{"formula": "OsBrCl6", "space_group": "C2/c", "property": "band gap", "method": {"name": "HSE06, without phonons or spin–orbit coupling", "program": "dft", "known_error": "In our one test on a magnet of a 4d or 5d metal HSE06's gap was about 2 eV wider than the measured one, and in 44 magnetic insulators of 3d metals it missed by 0.7 eV on average."}, "notes": ["Whether the gap is direct is judged in the zone of the magnetic cell, which is twice as large as the crystal's primitive cell and folds its bands.", "Spin–orbit coupling, which is left out, may change this gap.", "The remaining notes are on the crystal's structure and ground state.", "The magnetic orders were compared without spin–orbit coupling, which is strong on Os, and can change which is lowest.", "r²SCAN+rVV10 can choose the wrong magnetic order, or give one to a crystal that really has none."], "structure": {"cell": {"a": 9.77, "b": 9.129, "c": 10.252, "beta": 100.31}, "sites": [["Os", "4c", 0.25, 0.25, 0], ["Br", "4e", 0, 0.5092, 0.25], ["Cl", "8f", 0.0354, 0.1869, 0.0407], ["Cl", "8f", 0.172, 0.4919, 0.9488], ["Cl", "8f", 0.1855, 0.1758, 0.7863]], "relaxed_in": "r²SCAN+rVV10", "starting_structure": "a calculated one from the Alexandria database"}, "values": {"band_gap_eV": 1.76, "gap_type": "indirect, but nearly direct", "least_direct_gap_eV": 1.79, "band_gap_with_spin_orbit_eV": null}, "ground_state": {"method": "r²SCAN+rVV10", "program": "dft", "energy_above_hull_meV_per_atom": 39, "band_gap_eV": 0.81, "band_gap_with_spin_orbit_eV": 0.72, "magnetic_order": "antiferromagnetic"}, "notes_on_the_results": {"notes": ["HSE06 with spin–orbit coupling isn't set up here for magnets. The change that the coupling makes in r²SCAN+rVV10 would leave a gap of 1.67 eV, but what it does to this partly filled shell there needn't hold in HSE06."]}, "run_times": {"this_property": ["HSE06 single point with band energies (32 atoms, 8 k-points, bands at 4 k-points, spin-polarised): 93 s on 32 vCPUs (Intel Xeon)."]}}